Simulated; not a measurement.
{"step": "I2* → 2 I*", "face": "W(110)", "about": "Part of a network of reactions for the thermal atomic layer deposition of W on itself. The slab was cut from the crystal at rev-vdW-DF2's lattice (a = 3.172 Å), and is 6.7 Å thick, with its lowest 50% of atoms held. In rev-vdW-DF2's tests of this slab with Cl, CO and an adatom, a finer k-mesh than the energies' moved an energy of adsorption by up to 0.04 eV (2.1%), a wider cell (where the site was the same) by 0.010 eV (0.5%), and more held layers by 0.02 eV (0.8%), where the percentages are of those energies' mean size.", "method": "Plane-wave PAW DFT in our DFT code. rev-vdW-DF2 made the structures and vibrations, from starts that learned potentials proposed, and r²SCAN+rVV10, optB88-vdW and RPBE are single points on those structures. optB88-vdW is close kin to rev-vdW-DF2, so their agreement shows little, and RPBE has no dispersion, so it binds large fragments too weakly. A star marks what is adsorbed. Each fragment is alone in its cell on a clean face, where a film that grows is crowded and rough. Energies are electronic, with no zero-point energy unless they say so. The slab is W64, with its lowest 32 atoms held, in a cell of 1.14 nm² by 25 Å, with a dipole correction. Its k-mesh is 3×3 for structures and 3×3 for energies, which are extrapolated from a Gaussian smearing of 0.2 eV. Each energy had a search for lower electronic states. rev-vdW-DF2's also tested for a magnet, and the other methods have spin only where it found one. Wavenumbers are with the slab held still, so by the reduced mass the stretch of a bond to one of its atoms is too low, by up to about half where that atom is much the lighter. Reactants and products are each at their lowest found, and apart, from runs that aren't among those timed here. Free molecules and solids were relaxed in rev-vdW-DF2 too, in cells and meshes of their own, and each method has one cutoff for them and the slab. Atoms count as bonded within 1.22 times the sum of their covalent radii plus 0.1 Å, and hollows of different stacking aren't told apart.", "search": "The learned potential PET-MAD began 18 scans and 40 guesses with the bonds half made, and refined the lowest, which it also tried at 24 other places. Another learned potential climbed from 32 copies of the lowest tops. DFT tried 1 of the lowest paths, and a lower one may exist. Moves between sites and conformers are taken to be faster than the step. One calculator jumped between all these structures, which is the likely cause of any warning on its trajectory's energy.", "known_errors": ["Against 15 barriers of small molecules on Ru, Rh, Ir and NiAl, derived from measurements (three are those of functionals that match molecular beams, one of them RPBE), the mean absolute error was 0.41 eV (46% of the mean size) in rev-vdW-DF2, 0.50 (55%) in r²SCAN+rVV10, 0.35 (39%) in optB88-vdW and 0.16 (18%) in RPBE. On average rev-vdW-DF2 put the 7 from the gas 0.56 eV (77%) too low, the 5 splittings on the surface 0.29 eV (31%) too low and the 3 recombinations 0.28 eV (22%) too high. In rev-vdW-DF2, 29 differences between them of over 0.2 eV (0.87 on average) were 58% off, and 86% had the right sign. So rev-vdW-DF2 missed our pass mark (0.2 eV and 25%, with differences under 50% off and 85% right in sign). RPBE met it. Trends between faces are barely tested. No measured case had a halogen, a precursor or a large ligand, or was on Mo or a silicide.", "A random 162 steps were searched again on PET-MAD alone, about three times as hard and from another seed. In rev-vdW-DF2 its top was over 0.1 eV lower (about 14% of a typical barrier) in 24, and that much higher in 11. Only 10 of the lower ones were converged saddles that lead to the products, and those were at most 0.5 eV lower.", "As a test of the program alone, VASP made r²SCAN+rVV10 single points on the same structures for 1099 steps of smaller fragments without spin. Its barriers differed from our DFT code's by a mean 0.004 eV (0.6% of their mean size), and by at most 0.03."], "outcome": "On the lowest proposed path DFT found no saddle, and its start relaxed straight to the products. The top is no stationary point: DFT relaxed it with its reacting coordinates held where PET-MAD's path was highest, and with springs on any other bond within the adsorbate that was about to part. Its distances from the slab were held too, as a first relaxation slid away from that point or was otherwise unsound.", "top_above_the_free_molecule_eV": {"rev-vdW-DF2": -2.32, "r²SCAN+rVV10": -2.59, "optB88-vdW": -2.29, "RPBE": -1.68, "range": "0.91 eV, 41% of their mean size (0.30 eV without RPBE)", "signs": "agree"}, "rates": {"about": "By transition-state theory, at kT/h over the highest in free energy of the top and the two sides, with no tunnelling, diffusion or count of equivalent paths. Where two fragments meet, a constant is per site, and is to be multiplied by both coverages. The adsorbate's atoms vibrate harmonically on a rigid slab, with imaginary modes and those under 50 cm⁻¹ raised to that, which understates the entropy of what is loosely bound.", "°C": [200, 300, 400], "backward": {"rev-vdW-DF2_zero_point_change_to_the_top_eV": -0.01, "rev-vdW-DF2_prefactor_over_the_top_at_300_°C_per_s": "3.7e+12", "log10_rate_constant_per_s": {"rev-vdW-DF2": [-16.3, -11.3, -7.7], "r²SCAN+rVV10": [-19.6, -13.9, -10.0], "optB88-vdW": [-15.3, -10.4, -7.0], "RPBE": [-12.2, -7.9, -4.8], "range": [7.4, 6.0, 5.2], "range_without_RPBE": [4.3, 3.5, 3.0]}}}, "in_rev-vdW-DF2": {"apart": {"I*": "I to 3 W"}, "along_the_path": {"top": {"eV_against_the_top_on_the_structures_mesh": 0.0, "parting_I1–I2_Å": 3.27, "bonded": "I to 3 W"}, "after": {"eV_against_the_top_on_the_structures_mesh": -2.66, "parting_I1–I2_Å": 4.58, "bonded": "I to 3 W (×2)"}}, "at_the_top": {"bonds_to_the_slab_Å": {"I2–W(s)": [2.79, 2.8, 2.9]}, "own_bonds_Å": {"I1–I2": 3.27}, "bader_charge_e": -0.59, "bader_charges_e": {"I1": -0.38, "I2": -0.21}, "work_function_eV": {"clean": 5.02, "with_it": 6.0}, "d_band_centre_of_the_bonded_atoms_when_clean_eV": 0.0, "largest_move_of_a_slab_atom_Å": 0.05, "wavenumbers_cm-1": "16i 9 26 64 92 141", "structure_Å": "I1 0.00 0.00 4.86; I2 1.40 -1.37 2.24; W(s) 0.81 -2.95 0.01; W(s) -0.13 -0.30 0.02; W(s) 2.69 -0.30 0.01"}}, "notes": ["I2* has no energy, as it relaxed to 2 I*.", "No barrier was sought between the gas and its adsorbed state."], "run_times": ["a search for a fragment's poses with the learned potential PET-MAD (66 atoms): 97 s on 16 vCPUs (AMD EPYC).", "a search for a step's saddles with the learned potential PET-MAD (66 atoms): 448 s on 16 vCPUs (Intel Xeon).", "rev-vdW-DF2 search for a saddle and its ends in our DFT code, with the learned potential PET-MAD choosing the steps (66 atoms): 2,256 s on 16 vCPUs (AMD EPYC).", "rev-vdW-DF2 relaxation of a slab in our DFT code (64 atoms): 78 s on 16 vCPUs (Intel Xeon).", "rev-vdW-DF2 single point on a slab in our DFT code, with a search for lower electronic states, 3 runs (64 to 66 atoms): 122 to 830 s each on 16 vCPUs (AMD EPYC, Intel Xeon).", "r²SCAN+rVV10 single point on a slab in our DFT code, with a search for lower electronic states, 2 runs (64 to 66 atoms): 151 to 208 s each on 16 vCPUs (AMD EPYC, Intel Xeon).", "optB88-vdW single point on a slab in our DFT code, with a search for lower electronic states, 2 runs (64 to 66 atoms): 45 to 99 s each on 16 vCPUs (AMD EPYC, Intel Xeon).", "RPBE single point on a slab in our DFT code, with a search for lower electronic states, 2 runs (64 to 66 atoms): 29 to 151 s each on 16 vCPUs (AMD EPYC, Intel Xeon).", "searches for saddles and their ends with a learned potential, and not DFT (66 atoms): 71 s on one shared H100.", "rev-vdW-DF2 relaxation of a held top in our DFT code, with the learned potential PET-MAD choosing the steps (66 atoms): 160 s on 16 vCPUs (AMD EPYC).", "rev-vdW-DF2 force constants of an adsorbate by finite differences in our DFT code (66 atoms): 473 s on 16 vCPUs (Intel Xeon)."]}